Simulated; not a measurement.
{"formula": "Na3LiCoTeO6", "space_group": "C2", "property": "band gap", "method": {"name": "HSE06, without phonons or spin–orbit coupling, but for the values that name the coupling", "program": "dft", "known_error": "In our tests on 44 magnetic insulators of 3d metals, HSE06 missed the measured gap, mostly an edge of absorption, by 0.7 eV on average, and was usually too wide."}, "notes": ["The least direct gap is taken within one spin.", "Excitations within a partly filled d shell can absorb light far below this gap.", "That is with the moments along c, and is only an estimate, since a magnet's band edges may be other states in the two methods.", "Coordinates of k are in the reciprocal axes of the conventional cell.", "The remaining notes are on the crystal's structure and ground state.", "r²SCAN+U can choose the wrong magnetic order, or give one to a crystal that really has none."], "caution": "The crystal's structure or ground state is in some doubt; see the notes after the results.", "values": {"band_gap_eV": 3.43, "gap_type": "between opposite spins", "valence_top_at": "zone-boundary point k = (0, 0, 0.5)", "conduction_bottom_at": "Γ", "least_direct_gap_eV": 3.48, "least_direct_gap_at": "Γ", "band_gap_with_spin_orbit_eV": 3.43, "sizes_of_the_largest_moments_within_atomic_spheres_μB": {"Co": 2.64}}, "structure": {"cell": {"a": 5.333, "b": 9.218, "c": 5.604, "beta": 108.81}, "sites": [["Na", "2a", 0, 0, 0], ["Na", "2a", 0, 0.3189, 0], ["Na", "2a", 0, 0.6717, 0], ["Li", "2b", 0, 0.1623, 0.5], ["Co", "2b", 0, 0.8307, 0.5], ["Te", "2b", 0, 0.4967, 0.5], ["O", "4c", 0.2139, 0.6504, 0.7068], ["O", "4c", 0.2254, 0.3462, 0.7062], ["O", "4c", 0.2334, 0.4932, 0.2959]], "relaxed_in": "r²SCAN+U (U = 2.3 eV on Co)", "starting_structure": "a calculated one from the Open Quantum Materials Database"}, "ground_state": {"method": "r²SCAN+U", "program": "dft", "energy_above_hull_meV_per_atom": 0, "band_gap_eV": 2.64, "band_gap_with_spin_orbit_eV": 2.64, "magnetic_order": "ferromagnetic", "kind_of_order_is_decided_in_this_method": false}, "notes_on_the_results": {"notes": ["The valence top is in the minority spin, and the conduction bottom in the other.", "Spin–orbit coupling doesn't change the gap in r²SCAN+U on this structure, and so is taken not to change HSE06's.", "The remaining notes are on the crystal's structure and ground state.", "The magnetic order is undecided, since the lowest states are too close to rank with confidence."]}, "run_times": {"this_property": ["HSE06 single point with band energies (12 atoms, 63 k-points, bands at 5 k-points, spin-polarised): 61 s on 16 vCPUs (Intel Xeon)."]}}